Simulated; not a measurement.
{"formula": "MgNiPdAl", "space_group": "F-43m", "property": "orbital make-up of the electronic states", "method": {"name": "r²SCAN, with Löwdin's projections of the states", "program": "our DFT code", "known_error": "In our tests on 61 crystals, our DFT code and VASP agreed within 0.05 eV on a centre and 1 point on a share nine times in ten, but another choice of orbitals often changes a share by 10 to 60% of itself, and typically moves a centre by 0.1 eV, or by 0.3 for an early metal's d and 0.7 for a metal's p."}, "notes": ["Our DFT code projects the states on free atoms' orbitals, made orthogonal by Löwdin's method, and our own script averages over energy, so counts and shares are approximate.", "A shell's centre is the mean energy of the middle 80% of its filled states, over all its element's atoms, and its marks are the means around their 10% and 90% points. Its count includes its share of the bonds, so a formally empty shell has one too.", "Energies are from the Fermi level, and states are counted down to −12 eV, or −17 for Al 3p. A shell may have gaps between its marks, so its centre is a mean and needn't be a level. Weight in a distant band can pull a mark far out, and the centre too.", "Densities of states are of both spins, and are converged to about 5%, except beside narrow peaks and in dips. Those at the Fermi level are averaged over about 0.1 eV, so beside a steep edge they take in its tail.", "The rest of the states lies in shells that aren't named, such as most elements' outer s, or in no orbital, as between the atoms. Most metals' empty p shells aren't projected on, so their neighbours' counts and shares take in part of that weight."], "structure": {"cell": {"a": 6.037}, "sites": [["Mg", "4a", 0, 0, 0], ["Ni", "4c", 0.25, 0.25, 0.25], ["Pd", "4d", 0.75, 0.75, 0.75], ["Al", "4b", 0.5, 0.5, 0.5]], "relaxed_in": "r²SCAN", "starting_structure": "a calculated one from the Open Quantum Materials Database"}, "values": {"filled_shells": {"Ni 3d": {"electrons_per_atom": 9.0, "centre_eV": -1.77, "lower_mark_eV": -3.0, "upper_mark_eV": -1.0}, "Pd 4d": {"electrons_per_atom": 9.5, "centre_eV": -3.97, "lower_mark_eV": -5.3, "upper_mark_eV": -2.2}, "Al 3p": {"electrons_per_atom": 2.7, "centre_eV": -3.51, "lower_mark_eV": -6.3, "upper_mark_eV": -0.7}}, "states_at_the_fermi_level_per_eV_per_atom": 0.45, "mean_states_per_eV_per_atom_in_ranges_from_the_fermi_level": {"−1.5 to 0 eV": 0.55, "−0.3 to 0 eV": 0.54, "0 to 0.3 eV": 0.4, "0 to 1.5 eV": 0.31}, "shares_at_the_fermi_level_percent": {"Ni 3d": 37, "Al 3p": 28, "Pd 4d": 14, "the rest": 21}, "states_at_the_fermi_level_per_eV_per_atom_of_its_element": {"Ni 3d": 0.68, "Pd 4d": 0.24, "Al 3p": 0.5}}, "ground_state": {"method": "r²SCAN", "program": "our DFT code", "energy_above_hull_meV_per_atom": 111, "magnetic_order": "none"}, "notes_on_the_results": {"notes": ["Within 1.5 eV of the Fermi level the density of states, per eV and atom and averaged over about 0.1 eV, is highest (1.96) at the lower end of that range. Within 1.5 eV of the Fermi level it is lowest (0.19) at −0.75 eV."]}, "run_times": {"this_property": ["Our DFT code, r²SCAN single point with density of states (4 atoms, 10×10×10 k-mesh, 19×19×19 k-mesh for the density of states): 15 s on 4 vCPUs (AMD EPYC)."]}}